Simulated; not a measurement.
{"formula": "MnPd3In2", "space_group": "P4/mmm", "property": "orbital make-up of the electronic states", "method": {"name": "r²SCAN, with Löwdin's projections of the states", "program": "our DFT code", "known_error": "In our tests on 61 crystals, our DFT code and VASP agreed within 0.05 eV on a centre and 1 point on a share nine times in ten, but another choice of orbitals often changes a share by 10 to 60% of itself, and typically moves a centre by 0.1 eV, or by 0.3 for an early metal's d and 0.7 for a metal's p."}, "notes": ["Our DFT code projects the states on free atoms' orbitals, made orthogonal by Löwdin's method, and our own script averages over energy, so counts and shares are approximate.", "A shell's centre is the mean energy of the middle 80% of its filled states, over all its element's atoms, and its marks are the means around their 10% and 90% points. Its count includes its share of the bonds, so a formally empty shell has one too.", "Energies are from the Fermi level, and states are counted down to −12 eV, or −17 for In 5s and In 5p. A shell may have gaps between its marks, so its centre is a mean and needn't be a level. Weight in a distant band can pull a mark far out, and the centre too.", "Densities of states are of both spins, and are converged to about 5%, except beside narrow peaks and in dips. Those at the Fermi level are averaged over about 0.1 eV, so beside a steep edge they take in its tail.", "The rest of the states lies in shells that aren't named, such as most elements' outer s, or in no orbital, as between the atoms. Most metals' empty p shells aren't projected on, so their neighbours' counts and shares take in part of that weight.", "These states are calculated without spin–orbit coupling, which would split In 5p.", "The remaining notes are on the crystal's structure and ground state.", "r²SCAN can give a metal moments that are too large, or that the real one lacks, and can choose the wrong order."], "structure": {"cell": {"a": 3.236, "c": 9.528}, "sites": [["Mn", "1a", 0, 0, 0], ["Pd", "1d", 0.5, 0.5, 0.5], ["Pd", "2h", 0.5, 0.5, 0.1557], ["In", "2g", 0, 0, 0.3256]], "relaxed_in": "r²SCAN", "starting_structure": "a calculated one from the Alexandria database"}, "values": {"filled_shells": {"Mn 3d": {"electrons_per_atom": 5.4, "centre_eV": -3.19, "lower_mark_eV": -4.8, "upper_mark_eV": -1.6}, "Pd 4d": {"electrons_per_atom": 9.4, "centre_eV": -3.32, "lower_mark_eV": -4.9, "upper_mark_eV": -1.9}, "In 5s": {"electrons_per_atom": 1.0, "centre_eV": -6.68, "lower_mark_eV": -9.0, "upper_mark_eV": -2.1}, "In 5p": {"electrons_per_atom": 2.2, "centre_eV": -3.85, "lower_mark_eV": -7.5, "upper_mark_eV": -0.6}}, "states_at_the_fermi_level_per_eV_per_atom": 0.37, "mean_states_per_eV_per_atom_in_ranges_from_the_fermi_level": {"−1.5 to 0 eV": 0.39, "−0.3 to 0 eV": 0.41, "0 to 0.3 eV": 0.36, "0 to 1.5 eV": 0.34}, "shares_at_the_fermi_level_percent": {"In 5p": 30, "Pd 4d": 30, "Mn 3d": 12, "In 5s": 8, "the rest": 20}, "states_at_the_fermi_level_per_eV_per_atom_of_its_element": {"Mn 3d": 0.27, "Pd 4d": 0.22, "In 5s": 0.086, "In 5p": 0.34}}, "ground_state": {"method": "r²SCAN", "program": "our DFT code", "energy_above_hull_meV_per_atom": 27, "magnetic_order": "antiferromagnetic"}, "notes_on_the_results": {"notes": ["Within 1.5 eV of the Fermi level the density of states, per eV and atom and averaged over about 0.1 eV, is highest (0.48) at −0.85 eV. Within 1.5 eV of the Fermi level it is lowest (0.25) at −1.30 eV."]}, "run_times": {"this_property": ["Our DFT code, r²SCAN single point with density of states (12 atoms, 363 k-points, 1,600-point k-mesh for the density of states, spin-polarised): 41 s on 16 vCPUs (AMD EPYC)."]}}